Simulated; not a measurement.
{"material": "amorphous Ta₅₁Ti₂₈Al₁₆Nb₅ oxide", "nominal_atomic_percent": {"Al": 5.0, "Nb": 1.56, "O": 68.75, "Ta": 15.94, "Ti": 8.75}, "how_its_cells_were_made": "The learned potential PET-MAD-S 1.6 cooled 6 melts of about 98 atoms (starting temperature 3900 to 4400 K) at 87 to 97 K/ps, with its pressure corrected to DFT's, to 45% of their starting temperature, and then to 300 K in a few ps. VASP, in r²SCAN+rVV10 without spin, then relaxed each glass's atoms and volume at 0 K. Springs kept the hot anions from pairing. So fast a quench leaves more disorder than a real glass has, and the composition may really crystallise or unmix.", "cells": 6, "density": {"method": "The volume that VASP's r²SCAN+rVV10 gave after the learned potential's quench.", "known_error": "It was 4% from the measured density (root mean square) in 45 oxide glasses and dense films.", "g_per_cm3": 6.03}, "thermal_conductivity": {"method": "Calculated by the harmonic theory of Allen and Feldman, in r²SCAN+rVV10 without spin, by our plane-wave PAW DFT code. That relaxed each cell's atoms again at its volume, to 0.003 eV/Å, and found its force constants by perturbation theory, at 500 eV and Γ. They were interpolated to 4×4×4 wavevectors, with the long-ranged forces of the Born charges. A mode's diffusivity sums its couplings to the others by the heat flux, and we gave that sum's delta function a Gaussian's standard deviation of 1.2 meV, which is four spacings of the lower half of the modes. The modes have Bose–Einstein statistics, and the structure is frozen at every temperature. Anharmonicity, the long free paths of sound waves, any electrons' heat and a film's interfaces are left out.", "known_error": "It usually reads low, and it failed its check on films. For about 55 bulk oxide glasses at room temperature, it gave a median 0.8 of the measured value, and 0.65 to 1.1 for eight in ten. About a quarter of those were measured as diffusivities, which we multiplied by our own heat capacities. For 19 oxide and nitride films the median was 0.8 too, but that range was 0.5 to 1.6, and it predicted the changes between one laboratory's films no better than assuming none. In–Zn and In–Ga–Zn oxides read 0.45 to 0.75, and no oxide of Hf or Zr could be checked. Other temperatures are nearly unchecked, and the cold values can be much lower still, as Si₃N₄'s was at 100 K.", "numerical_tests": "In tests on three to fourteen oxide cells each, other k-points, a higher cutoff or HSE06 moved the value at 300 K by under 2%. Twice the atoms moved Al₂O₃'s by 2%, and SiO₂'s by −1 ± 8%. VASP's force constants, with our own sum, agreed within 3% in two cells.", "cautions": ["Some of these results are doubtful; see the notes after them."], "at_300_k_w_per_m_k": 0.788, "its_standard_error_over_the_cells": 0.02, "by_cell_at_300_k_w_per_m_k": {"1": 0.772, "2": 0.788, "3": 0.758, "4": 0.833, "5": 0.714, "6": 0.864}, "thermal_diffusivity_at_300_k_mm2_per_s": 0.34, "by_temperature_w_per_m_k": {"100 K": 0.379, "150 K": 0.531, "200 K": 0.643, "250 K": 0.726, "300 K": 0.788, "400 K": 0.871, "500 K": 0.919, "600 K": 0.949}, "notes_on_the_results": {"cautions": ["In cell 6, some interpolated modes away from Γ are imaginary, and are left out."]}}, "minimum_thermal_conductivity": {"method": "Cahill and Pohl's formula, for comparison, with the speeds of sound from Voigt's averages of VASP's r²SCAN+rVV10 elastic constants. For those a learned potential proposed how the ions follow a strain.", "known_error": "For about 75 oxides and nitrides, the value at 300 K was a median 1.0 times the measured one, and 0.7 to 1.6 for eight in ten. Such cells' Young's moduli average about a fifth under the measured ones, so the speeds are probably a tenth low.", "longitudinal_and_transverse_speeds_km_per_s": [4.74, 2.56], "at_300_k_w_per_m_k": 0.9, "at_high_temperature_w_per_m_k": 1.0}, "thermodynamics": {"method": "Our harmonic sums over the same r²SCAN+rVV10 modes of our DFT code, at constant volume.", "known_error": "They weren't checked against measurements. They leave out anharmonicity, expansion, the glass transition and the configurational entropy.", "heat_capacity_j_per_g_k": {"100 K": 0.153, "150 K": 0.233, "200 K": 0.297, "250 K": 0.347, "300 K": 0.384, "400 K": 0.434, "500 K": 0.463, "600 K": 0.482}, "vibrational_entropy_at_300_k_j_per_k_and_mole_of_atoms": 18.5, "zero_point_energy_mev_per_atom": 75.3}, "vibrations": {"method": "Our sums over the same harmonic r²SCAN+rVV10 modes and Allen–Feldman diffusivities of our DFT code, with the cells pooled. A participation ratio is 1 where all atoms share a mode's energy equally.", "known_error": "They weren't checked against measurements. In four cells of various glasses, VASP's wavenumbers agreed within about 5 cm⁻¹ (root mean square). So small a cell describes the lowest band poorly, and overstates a localised mode's participation ratio.", "columns": ["per cent of the modes", "their mean diffusivity in mm²/s", "per cent of the conductivity at 300 K", "their mean participation ratio at Γ", "per cent of the infrared intensity at Γ, by the Born charges of every cell"], "by_wavenumber_per_cm": {"0 to 100": [8.7, 0.553, 19.4, 0.23, 0.7], "100 to 200": [15.8, 0.38, 23.4, 0.36, 3.9], "200 to 300": [16.7, 0.343, 20.7, 0.42, 10.4], "300 to 400": [14.3, 0.303, 14.1, 0.4, 13.8], "400 to 500": [11.8, 0.237, 7.9, 0.31, 14.4], "500 to 600": [9.8, 0.232, 5.4, 0.27, 18.6], "600 to 700": [8.8, 0.246, 4.2, 0.23, 20.3], "700 to 800": [5.2, 0.276, 2.2, 0.22, 9.4], "800 to 900": [4.2, 0.358, 1.8, 0.23, 4.8], "900 to 1000": [4.2, 0.251, 1.0, 0.15, 3.1], "1000 to 1100": [0.6, 0.067, 0.0, 0.05, 0.6]}}, "dielectric_response": {"method": "Perturbation theory in r²SCAN+rVV10 by our DFT code, on a shifted 2×2×2 mesh, with the ions' part from the harmonic modes at Γ. One soft mode can dominate that part in a cell, so these are medians over every cell.", "known_error": "These weren't themselves checked against measurements. In 356 oxide cells both constants were a median 2% above those of a method in VASP, whose static constant erred by about 25% against measured oxides. That one was 1.6 to 1.8 times too high for five of nine films with much La or Zr, and only 0.4 to 0.6 of the four highest measured constants, those of Nb₂O₅, SrTa₂O₆, LaLuO₃ and a bismuth borate.", "electronic_dielectric_constant": 4.3, "static_dielectric_constant": 18.8, "mean_born_charges_e": {"Al": 3.32, "Nb": 5.73, "O": -2.43, "Ta": 6.22, "Ti": 4.95}}, "run_times": ["r²SCAN+rVV10 relaxation, perturbation theory with a field and Allen–Feldman sums in our DFT code, 6 runs (96 to 100 atoms): 386 to 677 s each on 16 vCPUs (AMD EPYC)."]}